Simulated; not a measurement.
{"formula": "Cs2RhOCl5", "space_group": "Cmcm", "property": "refractive index and optical absorption", "method": {"name": "r²SCAN+rVV10 by independent particles, moved to HSE06's gap, without excitons, local fields, phonons or spin–orbit coupling", "program": "dft", "known_error": "We have no test on magnets, and in our tests on 54 other crystals with direct gaps over 1.2 eV, it missed the refractive index measured below the gap by 3% on average."}, "notes": ["In a magnet one shift for all transitions is crude, and those within an ion's own shell, which colour many such crystals, are missing.", "The onsets share the error of HSE06's gap. In our one test on a magnet of a 4d or 5d metal HSE06's gap was about 2 eV wider than the measured one, and in 44 magnetic insulators of 3d metals it missed by 0.7 eV on average.", "The remaining notes are on the crystal's structure and ground state.", "Without a U, the gap in r²SCAN+rVV10 of a compound with moments on an open d shell can be several times too narrow.", "r²SCAN+rVV10 can choose the wrong magnetic order, or give one to a crystal that really has none."], "caution": "Some of these results are doubtful; see the notes after them.", "structure": {"cell": {"a": 7.13, "b": 16.374, "c": 8.41}, "sites": [["Cs", "4c", 0, 0.0315, 0.25], ["Cs", "4c", 0, 0.7292, 0.25], ["Rh", "4c", 0, 0.3896, 0.25], ["O", "4c", 0, 0.497, 0.25], ["Cl", "4c", 0, 0.2431, 0.25], ["Cl", "16h", 0.2337, 0.3838, 0.0526]], "relaxed_in": "r²SCAN+rVV10", "starting_structure": "a calculated one from the Materials Project"}, "values": {"refractive_index_at_long_wavelengths": 1.97, "electronic_permittivity": 3.87, "refractive_index_at_589_nm": 2.09, "refractive_index_at_589_nm_by_polarisation": {"along a": 2.04, "along b": 2.18, "along c": 2.06}, "birefringence_at_long_wavelengths": 0.074, "birefringence_at_589_nm": 0.14, "abbe_number": null, "onset_of_direct_absorption_at_1_per_μm_eV": 2.75, "onset_above_band_gap_eV": 0.12, "onset_of_direct_absorption_at_10_per_μm_eV": 3.01, "direct_absorption_at_589_nm_per_μm": 0, "efficiency_of_an_ideal_solar_cell_0.5_μm_thick_by_direct_absorption_percent": 8.3}, "ground_state": {"method": "r²SCAN+rVV10", "program": "dft", "energy_above_hull_meV_per_atom": 65, "magnetic_order": "antiferromagnetic"}, "notes_on_the_results": {"notes": ["Every transition is moved up by 1.10 eV, which makes the least direct gap 2.62 eV, as in HSE06. That is also its band gap.", "The transition across r²SCAN+rVV10's least direct gap is forbidden or nearly so: its Kane energy 2|p|²/m is under 0.01 eV. The first transition at that point whose mean Kane energy is 1 eV or more lies 2.94 eV higher.", "The polarisations' onsets lie close together: their spread, from where one reaches 1 per μm to where all do, is 0.04 eV.", "Up to 10 eV, the mean ε₂, smoothed, has peaks of 2.7 at 3.6 eV, 2.0 at 4.7 eV, 6.5 at 6.0 eV and 2.4 at 6.8 eV.", "The mean index rises by 0.1565 from 656 to 486 nm, for an Abbe number of 7.0, which doesn't count, since the crystal absorbs at or near those wavelengths.", "Sunlight (AM1.5G) offers 4.8 mA/cm² above the band gap of 2.62 eV, of which a film 500 nm thick on a mirror, with no reflection at its front, absorbs 3.9. With only the radiative loss of a perfect absorber with that gap, a film's efficiency would be 8.3%.", "The order of its spins splits polarisations that the given structure makes alike, so the spread of the onsets is unsure, and the birefringence may owe something to that order.", "The remaining notes are on the crystal's structure and ground state.", "The ground state leaves out spin–orbit coupling, which is strong on Rh, and can change or remove the moments, and with them the order and any gap."]}, "run_times": {"this_property": ["HSE06 single point with band energies (36 atoms, 8 k-points, bands at 6 k-points, spin-polarised): 2.1 min on 32 vCPUs (AMD EPYC).", "r²SCAN+rVV10 single point with independent-particle optics, 2 runs (36 atoms, 72 k-points, spin-polarised): 3.1 min (1 k-point for the optics, 85 empty bands) and 71 min (195 empty bands) on 16 vCPUs (AMD EPYC).", "Together these used 21 vCPU-hours."]}}